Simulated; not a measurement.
{"formula": "K2Ba2USe6", "space_group": "C2/m", "property": "orbital make-up of the electronic states", "method": {"name": "r²SCAN+rVV10, with Löwdin's projections of the states", "program": "our DFT code", "known_error": "In our tests on 61 crystals, our DFT code and VASP agreed within 0.05 eV on a centre and 1 point on a share nine times in ten, but another choice of orbitals often changes a share by 10 to 60% of itself, and typically moves a centre by 0.1 eV, or by 0.3 for an early metal's d and 0.7 for a metal's p."}, "notes": ["Our DFT code projects the states on free atoms' orbitals, made orthogonal by Löwdin's method, and our own script averages over energy, so counts and shares are approximate.", "A shell's centre is the mean energy of the middle 80% of its filled states, over all its element's atoms, and its marks are the means around their 10% and 90% points. Its count includes its share of the bonds, so a formally empty shell has one too.", "Energies are from the valence-band top, and states are counted down to −12 eV, or −17 for K 3p, Ba 5p, U 6d and Se 4p. A shell may have gaps between its marks, so its centre is a mean and needn't be a level. Weight in a distant band can pull a mark far out, and the centre too.", "In reality the 5f states of U are much changed by spin–orbit coupling and by correlation, which are left out, so their figures are only a rough guide.", "The shares of the highest filled and the lowest empty state are means over any states that are degenerate with them. Those within 0.3 eV can differ, since a flatter band nearby can outweigh that state.", "The rest of the states lies in shells that aren't named, such as most elements' outer s, or in no orbital, as between the atoms. Most metals' empty p shells aren't projected on, so their neighbours' counts and shares take in part of that weight.", "The empty d shell of Ba is projected on for the shares, and not for the counts.", "The d shells of Ba and U are wide enough to take in part of the neighbours' states, so their weight in the filled states can be too high.", "These states are calculated without spin–orbit coupling, which would split Ba 5p and Se 4p.", "The remaining notes are on the crystal's structure and ground state.", "With spin–orbit coupling a gap in r²SCAN+rVV10 is usually too narrow, so it needn't be nearer the real one than the gap without."], "caution": "The crystal's structure or ground state is in some doubt; see the notes after the results.", "structure": {"cell": {"a": 8.009, "b": 13.228, "c": 7.846, "beta": 110.15}, "sites": [["K", "4g", 0, 0.1791, 0], ["Ba", "4h", 0, 0.338, 0.5], ["U", "2c", 0, 0, 0.5], ["Se", "4i", 0.1997, 0, 0.2855], ["Se", "8j", 0.2145, 0.1439, 0.7128]], "relaxed_in": "r²SCAN+rVV10", "starting_structure": "a calculated one from the Alexandria database"}, "values": {"filled_shells": {"K 3p": {"electrons_per_atom": 6.0, "centre_eV": -13.26, "lower_mark_eV": -13.3, "upper_mark_eV": -13.1}, "Ba 5p": {"electrons_per_atom": 6.0, "centre_eV": -12.21, "lower_mark_eV": -12.7, "upper_mark_eV": -10.9}, "U 6d": {"electrons_per_atom": 2.9, "centre_eV": null, "lower_mark_eV": null, "upper_mark_eV": -1.8}, "U 5f": {"electrons_per_atom": 2.8, "centre_eV": -0.96, "lower_mark_eV": -1.4, "upper_mark_eV": -0.8}, "Se 4p": {"electrons_per_atom": 4.8, "centre_eV": -1.34, "lower_mark_eV": -2.4, "upper_mark_eV": -0.4}}, "shares_within_0.3_eV_of_the_valence_band_top_percent": {"Se 4p": 93, "Ba 5d": 3, "U 5f": 1, "the rest": 3}, "shares_within_0.3_eV_of_the_conduction_band_bottom_percent": {"U 5f": 98, "Se 4p": 1, "Ba 5d": 1}, "shares_of_the_highest_filled_state_percent": {"Se 4p": 97, "Ba 5d": 1, "the rest": 2}, "shares_of_the_lowest_empty_state_percent": {"U 5f": 99, "Ba 5d": 1}}, "ground_state": {"method": "r²SCAN+rVV10", "program": "our DFT code", "energy_above_hull_meV_per_atom": 88, "magnetic_order": "none"}, "notes_on_the_results": {"notes": ["Part of U 6d lies far down, among the s bands, which pull its lower mark down to −11.7 eV, and can pull its centre too, which comes out at −3.58 eV, so neither is given as a value.", "The highest energy at which K 3p holds most of the states is −13.15 eV, and the next band begins 0.20 eV above that. The highest energy at which Ba 5p holds most of the states is −12.05 eV, and the next band begins 0.10 eV above that.", "The remaining notes are on the crystal's structure and ground state.", "At its size, the gap in r²SCAN+rVV10 is typically 20 to 40% too narrow, by our tests, and can be under half the real one."]}, "run_times": {"this_property": ["Our DFT code, r²SCAN+rVV10 single point with density of states, 2 runs (11 atoms, 100 k-points, 648-point k-mesh for the density of states): 81 to 88 s each on 16 vCPUs (Intel Xeon).", "Of these, the runs added for the analysis of the shells (methods run: r²SCAN+rVV10) used 22 vCPU-minutes.", "Of these, the runs added for the analysis of the band edges (methods run: r²SCAN+rVV10) used 23 vCPU-minutes.", "A calculation may also rest on runs that weren't added for it."]}}